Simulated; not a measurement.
{"fragment": "Ru(hfac)2(CO)2", "formula": "RuC12H2O6F12", "covered_by": "Al*, 21 in the cell, or 13.2 a nm²", "abbreviations": {"hfac": "hexafluoroacetylacetonate, C5HO2F6"}, "face": "Ru(0001)", "about": "Part of a network of reactions for the thermal atomic layer deposition of Ru on itself. The slab was cut from the crystal at rev-vdW-DF2's lattice (a = 2.711, c = 4.276 Å), and is 6.4 Å thick, with its lowest 50% of atoms held. In rev-vdW-DF2's tests of this slab with Cl, CO and an adatom, a finer k-mesh than the energies' moved an energy of adsorption by up to 0.01 eV (0.5%), a wider cell (where the site was the same) by 0.01 eV (0.6%), and more held layers by 0.07 eV (3.3%), where the percentages are of those energies' mean size.", "method": "Plane-wave PAW DFT in our DFT code. rev-vdW-DF2 made the structures and vibrations, from starts that learned potentials proposed, and r²SCAN+rVV10, optB88-vdW and RPBE are single points on those structures. optB88-vdW is close kin to rev-vdW-DF2, so their agreement shows little. RPBE has no dispersion, so it binds large fragments too weakly, to the slab and to each other. A star marks what is adsorbed. Energies are electronic, with no zero-point energy unless they say so. PET-MAD ran with D3 dispersion. The slab is Ru100, with its lowest 50 atoms held, in a cell of 1.59 nm² by 30 Å, with a dipole correction. Its k-mesh is 2×2 shifted for structures and 3×3 shifted for energies, which are extrapolated from a Gaussian smearing of 0.2 eV. Each energy had a search for lower electronic states. rev-vdW-DF2's also tested for a magnet, and the other methods have spin only where it found one. In a bond or a structure the slab's atoms are marked (s) and the layer's (l), and z is from the slab's highest atom under the layer alone. Atoms count as bonded within 1.22 times the sum of their covalent radii plus 0.1 Å, and hollows of different stacking aren't told apart. Wavenumbers are with the slab held still, so by the reduced mass the stretch of a bond to one of its atoms is too low, by up to about half where that atom is much the lighter. The layer is held still too, so the stretch of a heavy atom's bond to one of its light atoms can be several times too low. The layer serves as the surface. Its atoms stay near their places in the lowest arrangement found in which all touch the slab, and none of the slab's moves by over about 1.8 Å. Each energy is taken against that layer alone. Whatever the equation names is added to the whole layer. Whether such a layer would form, or last at a process's temperature, isn't tested here.", "the_layer_alone_in_rev-vdW-DF2": {"copies_by_their_bonds": {"Al to 3 Ru": 21}, "contacts_of_bonding_length_between_copies": {"Al–Al": 51}}, "known_errors": ["Against 9 binding energies of H, O and small molecules on Ru, Rh and Ir, derived from measurements, the mean absolute error was 0.33 eV (29% of the mean size) in rev-vdW-DF2, 0.49 (43%) in r²SCAN+rVV10, 0.33 (29%) in optB88-vdW and 0.29 (25%) in RPBE. In rev-vdW-DF2, all of them were too strong. RPBE's error is mostly that of NH₃ and two alkanes, which it binds too weakly or not at all. In rev-vdW-DF2, 7 differences between them of over 0.2 eV (0.61 on average) were 25% off, and 100% had the right sign. So rev-vdW-DF2 missed our pass mark (0.2 eV and 25%, with differences under 50% off and 85% right in sign). Trends between faces are barely tested. No measured case had a halogen, a precursor or a large ligand, or was on Mo or a compound.", "In all 26 whole reactions that were checked against tabulated enthalpies (of metal halides, carbonyls and RuO₄), all four methods put the way from the gaseous precursor to the film too far uphill, by a mean 1.6 to 1.9 eV a molecule (47% to 57% of the mean size). Their spread doesn't show this error, and how it's shared among the steps is unknown.", "That check is of clean faces. Among spectators only two values were checked, water's binding among O on Ru and CO's barrier to burning among O on Rh (with 0.44 of a layer, against the measured 0.5), and the mean absolute error was 0.18 eV (20% of the mean size) in rev-vdW-DF2, 0.33 (37%) in r²SCAN+rVV10, 0.18 (21%) in optB88-vdW and 0.27 (30%) in RPBE. These are too few for a pass.", "A lower arrangement may exist. A fragment that is no step's reactant has seldom had such a start.", "Of 161 random states and tops on covered faces, a search twice as long from another seed found one lower by over 0.1 eV for 29 (18%), by 1.12 eV at most, and only a higher one for 25. It found one for 1 of the 2 that had none.", "In 14 random cases with no spin in the narrower cells, VASP's r²SCAN+rVV10 gave the saddles' heights over their two ends within 0.008 eV of this program's on average (1.0% of their mean size), and 0.04 eV at worst."], "search": "The learned potential PET-MAD relaxed 112 starts, and then 96 changes to the lowest. The starts brought the free molecule down onto the layer, and as that could bond its centre to the surface, 72 more were docked. Another learned potential relaxed the lowest again, with more starts. DFT relaxed 5 of the proposed structures. The given state is from one that was taken from the path of a step.", "reaction": "Ru(hfac)2(CO)2(g) → Ru(hfac)2(CO)2*", "its_energy_eV": {"covered": {"rev-vdW-DF2": -2.88, "r²SCAN+rVV10": -3.63, "optB88-vdW": -3.24, "RPBE": -0.09, "range": "3.54 eV, 144% of their mean size (0.75 eV without RPBE)", "signs": "agree"}, "clean": {"rev-vdW-DF2": -3.35, "r²SCAN+rVV10": -4.46, "optB88-vdW": -3.48, "RPBE": 1.03}}, "rise_from_the_clean_face_eV": {"rev-vdW-DF2": 0.46, "r²SCAN+rVV10": 0.82, "optB88-vdW": 0.25, "RPBE": -1.12, "range": "1.94 eV, 293% of their mean size (0.57 eV without RPBE)", "signs": "differ, but only by RPBE's"}, "in_rev-vdW-DF2": {"bonded": "C to 1 Al (×2); O to 1 Al (×2); O to 2 Al", "bonded_on_the_clean_face": "O to 1 Ru (×3); C to 1 Ru (×5)", "bonds_to_the_slab_Å": {"C2–Al(l)": [2.06], "O3–Al(l)": [1.85], "O20–Al(l)": [1.87, 1.94], "C24–Al(l)": [2.14], "O25–Al(l)": [1.83]}, "own_bonds_Å": {"Ru1–C2": 2.01, "C2–O3": 1.28, "Ru1–C4": 1.86, "C4–O5": 1.15, "Ru1–O6": 2.09, "O6–C7": 1.27, "C7–C8": 1.39, "C8–C10": 1.41, "Ru1–O11": 2.25, "C10–O11": 1.26, "C10–C12": 1.55, "C12–F13": 1.35, "C12–F14": 1.35, "C12–F15": 1.35, "C7–C16": 1.54, "C16–F17": 1.35, "C16–F18": 1.35, "C16–F19": 1.36, "Ru1–C21": 2.21, "O20–C21": 1.41, "Ru1–C22": 2.17, "C21–C22": 1.41, "C22–C24": 1.51, "Ru1–O25": 2.18, "C24–O25": 1.47, "C24–C26": 1.53, "C26–F27": 1.35, "C26–F28": 1.38, "C26–F29": 1.36, "C21–C30": 1.52, "C30–F31": 1.35, "C30–F32": 1.37, "C30–F33": 1.35}, "bader_charge_e": -3.69, "bader_charges_e": {"Ru1": 1.11, "C2": 0.02, "O3": -1.32, "C4": 0.97, "O5": -1.09, "O6": -1.08, "C7": 0.8, "C8": -0.03, "C10": 0.86, "O11": -1.08, "C12": 1.76, "F13": -0.62, "F14": -0.62, "F15": -0.63, "C16": 1.75, "F17": -0.63, "F18": -0.63, "F19": -0.64, "O20": -1.44, "C21": 0.41, "C22": -0.08, "C24": -0.06, "O25": -1.23, "C26": 1.7, "F27": -0.62, "F28": -0.68, "F29": -0.63, "C30": 1.73, "F31": -0.64, "F32": -0.64, "F33": -0.63}, "work_function_eV": {"the_layer_alone": 4.56, "with_it": 5.01}, "wavenumbers_cm-1": "16 20 21 27 35 45 48 49 60 66 75 81 82 87 99 102 109 118 134 147 175 185 192 204 210 223 247 250 251 265 272 280 302 304 314 326 340 385 410 427 437 446 457 471 478 488 490 492 502 508 519 532 548 559 565 572 582 605 624 654 660 692 701 705 709 715 750 779 791 811 844 886 914 931 963 1008 1044 1057 1059 1074 1093 1101 1119 1125 1133 1147 1175 1208 1228 1257 1274 1279 1439 1462 1527 1598 2006 3071 3158", "structure_Å": "Ru1 0.00 0.00 5.18; C2 -0.40 -1.21 3.62; O3 -1.60 -1.67 3.61; C4 0.11 -1.43 6.36; O5 0.13 -2.33 7.08; O6 -2.07 0.22 5.39; C7 -2.69 0.62 6.43; C8 -2.20 1.15 7.62; H9 -2.90 1.40 8.41; C10 -0.84 1.44 7.83; O11 0.13 1.25 7.04; C12 -0.42 2.10 9.16; F13 0.45 1.29 9.81; F14 0.20 3.28 8.93; F15 -1.46 2.34 9.98; C16 -4.22 0.53 6.27; F17 -4.58 -0.62 5.66; F18 -4.88 0.59 7.45; F19 -4.67 1.56 5.51; O20 2.27 -0.58 3.17; C21 2.09 -0.27 4.53; C22 1.88 1.07 4.94; H23 2.27 1.38 5.91; C24 1.33 2.12 4.01; O25 -0.03 1.63 3.72; C26 1.19 3.45 4.76; F27 0.21 3.49 5.69; F28 0.89 4.48 3.90; F29 2.36 3.77 5.37; C30 2.98 -1.16 5.39; F31 2.68 -2.47 5.22; F32 4.29 -1.01 5.03; F33 2.89 -0.87 6.70; Al(l) 0.95 -1.48 2.09; Al(l) -2.58 -1.96 2.07; Al(l) 3.53 0.06 1.95; Al(l) 2.12 2.60 2.08; Al(l) -0.42 1.22 1.98"}, "doubts": ["Some of these results are doubtful; see the notes after them."], "notes_on_the_results": {"doubts": ["Ru(hfac)2(CO)2* moves an atom of the slab or the layer by 1.42 Å, so it doesn't simply lie on the face as that was cut.", "In rev-vdW-DF2 1 of 5 starts of Ru(hfac)2(CO)2* didn't stay as they were. The lowest of those moved an atom of the surface by 2.3 Å, 0.39 eV below the given state, which may be short-lived."]}, "run_times": ["a search for a fragment's layers with the learned potential PET-MAD (131 atoms): 2,350 s on 16 vCPUs (Intel Xeon).", "anneals by molecular dynamics, and relaxations with a learned potential, and not DFT (121 atoms): 147 s on one shared H100.", "relaxations with a learned potential, and not DFT, 2 runs (121 to 154 atoms): 2 to 45 s each on one shared H100.", "rev-vdW-DF2 relaxation of a slab in our DFT code, 10 runs (121 to 154 atoms): 115 to 2,485 s each on 16 vCPUs (AMD EPYC, AMD EPYC 9755, Intel Xeon, Intel Xeon Platinum 8259CL).", "rev-vdW-DF2 single point on a slab in our DFT code, with a search for lower electronic states, 2 runs (121 atoms): 125 to 1,157 s each on 16 vCPUs (AMD EPYC, Intel Xeon).", "a search for a fragment's poses with the learned potential PET-MAD (154 atoms): 3,583 s on 16 vCPUs (AMD EPYC).", "a run of our DFT code that needed more memory, 2 runs (121 to 154 atoms): 422 to 690 s each on 16 vCPUs (AMD EPYC, AMD EPYC 9755).", "rev-vdW-DF2 single point on a slab in our DFT code, with a search for lower electronic states, 2 runs (121 to 154 atoms): 595 to 1,263 s each on 32 vCPUs (AMD EPYC, Intel Xeon Platinum 8488C).", "r²SCAN+rVV10 single point on a slab in our DFT code, with a search for lower electronic states, 2 runs (121 to 154 atoms): 694 to 871 s each on 16 vCPUs (Intel Xeon, Intel Xeon 6975P-C).", "optB88-vdW single point on a slab in our DFT code, with a search for lower electronic states, 2 runs (121 to 154 atoms): 150 to 274 s each on 16 vCPUs (AMD EPYC, Intel Xeon 6975P-C).", "RPBE single point on a slab in our DFT code, with a search for lower electronic states, 2 runs (121 to 154 atoms): 103 to 422 s each on 16 vCPUs (AMD EPYC, Intel Xeon Platinum 8259CL).", "rev-vdW-DF2 force constants of an adsorbate by finite differences in our DFT code, 6 runs (154 atoms): 2,064 to 3,767 s each on 16 vCPUs (AMD EPYC 9755, Intel Xeon 6975P-C, Intel Xeon Platinum 8488C)."]}